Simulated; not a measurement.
{"material": "amorphous Y₀.₆Si₀.₄O₁.₇ on SiGe", "family": "amorphous insulators on silicon, germanium and other cubic channels", "design": {"channel": "SiGe", "host": "Y", "guest": "Si", "share": 0.4, "nitrogen": 0}, "what": "one periodic stack of amorphous Y₀.₆Si₀.₄O₁.₇ and SiGe(001), with two interfaces", "formula": "Y28Ge44O96Si63", "method": "A stack is periodic, with two abrupt interfaces on SiGe(001), and has no native oxide, interlayer, hydrogen or fixed charge. The insulator has just enough extra anions to take the electrons of the faces' cut bonds. The channel is an unstrained, ordered cell of eight atoms, and not a random alloy. The insulator was melted and quenched between the faces by the learned potential PET-MAD, with every mass set to 25 u, under restraints that keep the channel whole, its back bonds free of anions, the anions apart and the film unpolarised. Then r²SCAN relaxed it for up to about eight steps at one k-point, with the channel's inner planes held, and lined up the two sides by the potentials at their atoms. The insulator's edges are medians over 6 cells of the glass alone, which PET-MAD quenched and r²SCAN relaxed. They are from PBE0 with 1/ε∞ of exact exchange, in one snapshot of PET-MAD's zero-point and 300 K vibrations. The channel's edges are HSE06's at r²SCAN's lattice, with the valence edge raised as spin–orbit coupling raises r²SCAN's. The code is our DFT code, but for the channel's lattice and spin–orbit shift and the glass's ε∞, which are VASP's.", "check_against_measurements": {"summary": "This method failed its check, against internal photoemission from one group on 12 channels and photoemission from seven groups on silicon. Between channels, a change in the insulator's conduction edge over the channel's valence edge was 0.68 eV off (root mean square), where 0.5 was allowed and predicting no change gives 0.70. A change of insulator was 0.69 eV off for electrons, against 0.64, and 0.87 for holes, against 0.92. Without silica, both were about twice as far off as predicting no change. Against internal photoemission, the conduction edges of insulators other than silica lay 0.5 eV too low on silicon, on average, and 0.5 eV too high on germanium. Barriers for holes were 0.7 eV too high on average, and Al₂O₃'s and HfO₂'s on silicon 0.9 to 2.3 eV too high. Nine of the alloy channels weren't compared, SiGe among them. The channel's gap, which the barrier for electrons subtracts, is unchecked, as are the density, the permittivity and the bonds.", "properties": {}}, "caveats": ["The potential feels no long-range field, and it sets where the ions near the interface end up, and so the interface's dipole. Melting eight pairs again in r²SCAN moved their mean barriers by up to 0.7 eV, and the standard errors leave that out.", "A stack has a gap if r²SCAN gives it over 0.3 eV at its one k-point. The others are averaged in, and the mean is unsound if they are the majority.", "By our own rule, a cell is partly crystallised if its cations' strongest Bragg peak is over half a perfect crystal's. Glassy ones have 0.15 to 0.4 of it, and some lie between.", "The hybrid's gaps of these glasses can miss those of real films by about 2 eV either way. Silica's is 9.9 eV against a measured 8.9 (Afanas'ev and Stesmans, 2000)."], "this_stack": {"electron_barrier_ev": 2.616, "hole_barrier_ev": 3.409, "r2scan_gap_at_one_k_point_ev": 1.142}, "mean_of_all_stacks": {"electron_barrier_ev": 2.466, "hole_barrier_ev": 3.56, "percent_with_a_gap": 90.0}, "partly_crystallised": false, "strongest_bragg_peak_of_the_cations": 0.178, "mean_atom_of_the_channel_faces": {"bonds_to_insulator_anions": 2.0, "bonds_to_insulator_cations": 0.0, "bonds_along_the_face": 0.0, "share_with_under_four_bonds": 0.0}, "largest_force_left_ev_angstrom": 0.054, "quench_ps": 13.8, "structure_from_learned_potential": {"lattice_angstrom": [[11.106, 0.0, 0.0], [0.0, 11.106, 0.0], [0.0, 0.0, 33.122]], "sites_fractional": [["Si", 0.9808, 0.9887, 0.4169], ["Ge", 0.2416, 0.2763, 0.4227], ["Si", 0.9792, 0.4614, 0.4221], ["Ge", 0.2479, 0.7783, 0.4192], ["Si", 0.4796, 0.9814, 0.4208], ["Ge", 0.7596, 0.2525, 0.4182], ["Si", 0.4705, 0.4727, 0.4291], ["Ge", 0.7745, 0.7808, 0.4173], ["Si", 0.1138, 0.3774, 0.3748], ["Ge", 0.3706, 0.1266, 0.382], ["Si", 0.1157, 0.8832, 0.3742], ["Ge", 0.3763, 0.6226, 0.3839], ["Si", 0.6123, 0.3779, 0.3826], ["Ge", 0.8757, 0.1236, 0.3742], ["Si", 0.622, 0.8828, 0.3773], ["Ge", 0.882, 0.6193, 0.3819], ["Si", 0.0023, 0.2471, 0.334], ["Ge", 0.2479, 0.0059, 0.3355], ["Si", 0.0014, 0.7445, 0.3362], ["Ge", 0.2484, 0.5053, 0.337], ["Si", 0.5003, 0.2489, 0.3383], ["Ge", 0.7442, 0.0014, 0.3339], ["Si", 0.5014, 0.7467, 0.3381], ["Ge", 0.7439, 0.5007, 0.3387], ["Si", 0.1223, 0.125, 0.2934], ["Ge", 0.3778, 0.375, 0.2934], ["Si", 0.1223, 0.625, 0.2934], ["Ge", 0.3778, 0.875, 0.2934], ["Si", 0.6223, 0.125, 0.2934], ["Ge", 0.8778, 0.375, 0.2934], ["Si", 0.6223, 0.625, 0.2934], ["Ge", 0.8778, 0.875, 0.2934], ["Si", 0.0027, 0.0, 0.2515], ["Ge", 0.2472, 0.25, 0.2515], ["Si", 0.0027, 0.5, 0.2515], ["Ge", 0.2472, 0.75, 0.2515], ["Si", 0.5027, 0.0, 0.2515], ["Ge", 0.7472, 0.25, 0.2515], ["Si", 0.5027, 0.5, 0.2515], ["Ge", 0.7472, 0.75, 0.2515], ["Si", 0.1223, 0.375, 0.2096], ["Ge", 0.3778, 0.125, 0.2096], ["Si", 0.1223, 0.875, 0.2096], ["Ge", 0.3778, 0.625, 0.2096], ["Si", 0.6223, 0.375, 0.2096], ["Ge", 0.8778, 0.125, 0.2096], ["Si", 0.6223, 0.875, 0.2096], ["Ge", 0.8778, 0.625, 0.2096], ["Si", 0.0027, 0.25, 0.1677], ["Ge", 0.2472, 0.0, 0.1677], ["Si", 0.0027, 0.75, 0.1677], ["Ge", 0.2472, 0.5, 0.1677], ["Si", 0.5027, 0.25, 0.1677], ["Ge", 0.7472, 0.0, 0.1677], ["Si", 0.5027, 0.75, 0.1677], ["Ge", 0.7472, 0.5, 0.1677], ["Si", 0.1223, 0.125, 0.1257], ["Ge", 0.3778, 0.375, 0.1257], ["Si", 0.1223, 0.625, 0.1257], ["Ge", 0.3778, 0.875, 0.1257], ["Si", 0.6223, 0.125, 0.1257], ["Ge", 0.8778, 0.375, 0.1257], ["Si", 0.6223, 0.625, 0.1257], ["Ge", 0.8778, 0.875, 0.1257], ["Si", 0.0045, 0.0005, 0.0824], ["Ge", 0.2483, 0.2461, 0.0805], ["Si", 0.0058, 0.4983, 0.0827], ["Ge", 0.2512, 0.7449, 0.0845], ["Si", 0.4969, 0.007, 0.0844], ["Ge", 0.7542, 0.244, 0.0844], ["Si", 0.5087, 0.4964, 0.0831], ["Ge", 0.7485, 0.7489, 0.0821], ["Si", 0.1153, 0.365, 0.0382], ["Ge", 0.3848, 0.1276, 0.0366], ["Si", 0.1317, 0.8751, 0.0434], ["Ge", 0.384, 0.6211, 0.0421], ["Si", 0.6334, 0.3685, 0.0429], ["Ge", 0.8816, 0.1249, 0.0388], ["Si", 0.6134, 0.8798, 0.0449], ["Ge", 0.8908, 0.6313, 0.0402], ["Si", 0.9805, 0.2577, 0.9912], ["Ge", 0.2739, 0.9706, 0.9969], ["Si", 0.0321, 0.7446, 0.9989], ["Ge", 0.2352, 0.5116, 0.0012], ["Si", 0.5305, 0.242, 0.9973], ["Ge", 0.7197, 0.0205, 0.0022], ["Si", 0.4853, 0.7697, 0.0027], ["Ge", 0.7854, 0.4747, 0.0024], ["O", 0.8211, 0.2903, 0.8743], ["O", 0.0411, 0.5385, 0.7528], ["O", 0.8149, 0.5412, 0.538], ["O", 0.3071, 0.5808, 0.8734], ["O", 0.6939, 0.128, 0.5859], ["O", 0.4771, 0.3317, 0.9651], ["O", 0.6778, 0.0543, 0.8329], ["O", 0.0106, 0.5606, 0.8973], ["O", 0.9401, 0.4171, 0.823], ["O", 0.7948, 0.3979, 0.6018], ["O", 0.0498, 0.0457, 0.8469], ["Y", 0.4013, 0.5112, 0.545], ["Y", 0.4308, 0.4816, 0.7439], ["O", 0.6258, 0.6108, 0.6689], ["O", 0.4221, 0.1771, 0.6931], ["Y", 0.885, 0.0627, 0.595], ["O", 0.267, 0.1104, 0.8356], ["Y", 0.9854, 0.7782, 0.6519], ["O", 0.5925, 0.0174, 0.6492], ["Y", 0.9252, 0.2098, 0.496], ["O", 0.6237, 0.1366, 0.9819], ["O", 0.9413, 0.8098, 0.8125], ["O", 0.8848, 0.3542, 0.4376], ["O", 0.0156, 0.1987, 0.9483], ["O", 0.2945, 0.8664, 0.7009], ["Y", 0.0429, 0.9682, 0.9182], ["O", 0.401, 0.2638, 0.8827], ["Si", 0.5596, 0.2279, 0.6978], ["O", 0.665, 0.14, 0.7148], ["O", 0.8974, 0.8784, 0.4368], ["O", 0.6018, 0.2609, 0.6501], ["O", 0.9205, 0.6317, 0.6044], ["Y", 0.1673, 0.6514, 0.9167], ["Si", 0.6464, 0.5498, 0.8116], ["O", 0.6422, 0.5901, 0.7647], ["O", 0.7462, 0.7335, 0.9173], ["O", 0.3621, 0.3771, 0.4352], ["O", 0.1425, 0.4378, 0.6349], ["O", 0.4605, 0.0347, 0.8575], ["O", 0.4643, 0.708, 0.5271], ["Y", 0.7839, 0.7453, 0.7687], ["Si", 0.2045, 0.8831, 0.5889], ["O", 0.6896, 0.4077, 0.8176], ["O", 0.8161, 0.2162, 0.7978], ["O", 0.2429, 0.1828, 0.5723], ["O", 0.7377, 0.534, 0.956], ["O", 0.0625, 0.9182, 0.6935], ["O", 0.7979, 0.9481, 0.76], ["O", 0.4516, 0.2344, 0.5318], ["Y", 0.9967, 0.4262, 0.5965], ["O", 0.603, 0.4683, 0.5584], ["Y", 0.6421, 0.6334, 0.5076], ["Si", 0.8466, 0.6712, 0.5645], ["O", 0.924, 0.7603, 0.5363], ["O", 0.4696, 0.0295, 0.7584], ["O", 0.384, 0.8714, 0.4323], ["Si", 0.357, 0.6077, 0.8283], ["O", 0.4405, 0.676, 0.721], ["O", 0.3975, 0.4828, 0.6756], ["Si", 0.5542, 0.7159, 0.6913], ["O", 0.232, 0.4819, 0.5176], ["Y", 0.5285, 0.7992, 0.5879], ["Y", 0.3106, 0.1548, 0.7604], ["Y", 0.3878, 0.9977, 0.6611], ["O", 0.6179, 0.9167, 0.8958], ["O", 0.0563, 0.5008, 0.4619], ["Y", 0.4205, 0.4322, 0.912], ["Y", 0.6232, 0.1734, 0.7809], ["Si", 0.1303, 0.1658, 0.8351], ["O", 0.5599, 0.568, 0.9065], ["O", 0.3412, 0.9054, 0.6039], ["O", 0.7492, 0.6386, 0.8309], ["O", 0.7756, 0.9496, 0.9575], ["O", 0.9254, 0.0456, 0.5324], ["Si", 0.1501, 0.1387, 0.6081], ["Y", 0.1404, 0.8524, 0.8166], ["Y", 0.0291, 0.8855, 0.5029], ["Y", 0.8626, 0.0161, 0.8173], ["O", 0.1568, 0.7679, 0.6138], ["O", 0.128, 0.7657, 0.7525], ["Si", 0.1667, 0.888, 0.7244], ["O", 0.0037, 0.803, 0.9555], ["O", 0.2041, 0.8823, 0.54], ["Y", 0.1197, 0.4098, 0.7906], ["Si", 0.4002, 0.1653, 0.8489], ["O", 0.0251, 0.3652, 0.5291], ["Si", 0.8203, 0.3349, 0.8276], ["O", 0.5245, 0.9493, 0.5424], ["O", 0.4451, 0.2264, 0.8061], ["O", 0.202, 0.9932, 0.9511], ["O", 0.7632, 0.3011, 0.5278], ["O", 0.2649, 0.4913, 0.9493], ["O", 0.0212, 0.2085, 0.6063], ["Si", 0.5813, 0.9575, 0.8501], ["Y", 0.3026, 0.6685, 0.6564], ["O", 0.116, 0.2818, 0.8633], ["Y", 0.3827, 0.8753, 0.5039], ["O", 0.7057, 0.7386, 0.4616], ["O", 0.2247, 0.1418, 0.6498], ["O", 0.1324, 0.639, 0.987], ["O", 0.3811, 0.8521, 0.9821], ["Si", 0.0483, 0.6586, 0.728], ["O", 0.2929, 0.5173, 0.7957], ["O", 0.5098, 0.0277, 0.4656], ["O", 0.426, 0.6154, 0.6025], ["O", 0.1033, 0.8061, 0.8796], ["O", 0.1905, 0.7947, 0.4681], ["O", 0.7444, 0.1662, 0.4629], ["Y", 0.7424, 0.9669, 0.6974], ["Si", 0.3825, 0.2319, 0.5743], ["Y", 0.605, 0.1206, 0.517], ["O", 0.5008, 0.5627, 0.8242], ["O", 0.6331, 0.8095, 0.7194], ["O", 0.7076, 0.7235, 0.5689], ["O", 0.201, 0.9749, 0.7629], ["O", 0.3266, 0.7469, 0.8138], ["O", 0.4846, 0.7968, 0.6565], ["O", 0.8575, 0.91, 0.8852], ["Si", 0.6486, 0.6323, 0.9362], ["O", 0.8527, 0.93, 0.6421], ["Si", 0.5944, 0.1356, 0.6207], ["O", 0.1195, 0.209, 0.7884], ["Y", 0.2671, 0.3373, 0.6687], ["O", 0.8937, 0.3728, 0.9775], ["Y", 0.9758, 0.3617, 0.9007], ["Si", 0.1242, 0.4131, 0.4964], ["Y", 0.5518, 0.4739, 0.6306], ["Y", 0.9012, 0.7045, 0.8683], ["O", 0.5199, 0.514, 0.4724], ["O", 0.4555, 0.137, 0.6043], ["Y", 0.4531, 0.8424, 0.7675], ["O", 0.1204, 0.6547, 0.6853], ["O", 0.0327, 0.0537, 0.4568], ["O", 0.5761, 0.8485, 0.818], ["O", 0.2697, 0.3431, 0.7364], ["Si", 0.7447, 0.8835, 0.9155], ["O", 0.576, 0.7104, 0.9702], ["O", 0.9146, 0.7139, 0.7171], ["O", 0.1089, 0.9963, 0.6], ["O", 0.3889, 0.3626, 0.5965], ["O", 0.5568, 0.3317, 0.7317], ["Si", 0.7428, 0.4155, 0.5569], ["O", 0.1564, 0.2879, 0.4701]]}, "structure_after_r2scan": {"lattice_angstrom": [[11.106, 0.0, 0.0], [0.0, 11.106, 0.0], [0.0, 0.0, 33.122]], "sites_fractional": [["Si", 0.9808, 0.9889, 0.4153], ["Ge", 0.2442, 0.2784, 0.4208], ["Si", 0.9807, 0.462, 0.4208], ["Ge", 0.2496, 0.7794, 0.4177], ["Si", 0.4804, 0.9819, 0.4196], ["Ge", 0.761, 0.2544, 0.4169], ["Si", 0.4701, 0.4743, 0.4277], ["Ge", 0.7738, 0.7819, 0.416], ["Si", 0.1148, 0.377, 0.3739], ["Ge", 0.3696, 0.1268, 0.3818], ["Si", 0.1171, 0.8827, 0.3736], ["Ge", 0.3759, 0.6242, 0.3837], ["Si", 0.6125, 0.3778, 0.3825], ["Ge", 0.8755, 0.1254, 0.3733], ["Si", 0.6231, 0.8835, 0.3767], ["Ge", 0.8813, 0.6205, 0.3818], ["Si", 0.0026, 0.2476, 0.3332], ["Ge", 0.2481, 0.0054, 0.3348], ["Si", 0.0013, 0.7448, 0.3357], ["Ge", 0.2493, 0.5051, 0.3363], ["Si", 0.4999, 0.2493, 0.3379], ["Ge", 0.7448, 0.0013, 0.3332], ["Si", 0.5014, 0.7477, 0.3375], ["Ge", 0.7447, 0.4998, 0.3382], ["Si", 0.1223, 0.125, 0.2934], ["Ge", 0.3778, 0.375, 0.2934], ["Si", 0.1223, 0.625, 0.2934], ["Ge", 0.3778, 0.875, 0.2934], ["Si", 0.6223, 0.125, 0.2934], ["Ge", 0.8778, 0.375, 0.2934], ["Si", 0.6223, 0.625, 0.2934], ["Ge", 0.8778, 0.875, 0.2934], ["Si", 0.0027, 0.0, 0.2515], ["Ge", 0.2472, 0.25, 0.2515], ["Si", 0.0027, 0.5, 0.2515], ["Ge", 0.2472, 0.75, 0.2515], ["Si", 0.5027, 0.0, 0.2515], ["Ge", 0.7472, 0.25, 0.2515], ["Si", 0.5027, 0.5, 0.2515], ["Ge", 0.7472, 0.75, 0.2515], ["Si", 0.1223, 0.375, 0.2096], ["Ge", 0.3778, 0.125, 0.2096], ["Si", 0.1223, 0.875, 0.2096], ["Ge", 0.3778, 0.625, 0.2096], ["Si", 0.6223, 0.375, 0.2096], ["Ge", 0.8778, 0.125, 0.2096], ["Si", 0.6223, 0.875, 0.2096], ["Ge", 0.8778, 0.625, 0.2096], ["Si", 0.0027, 0.25, 0.1677], ["Ge", 0.2472, 0.0, 0.1677], ["Si", 0.0027, 0.75, 0.1677], ["Ge", 0.2472, 0.5, 0.1677], ["Si", 0.5027, 0.25, 0.1677], ["Ge", 0.7472, 0.0, 0.1677], ["Si", 0.5027, 0.75, 0.1677], ["Ge", 0.7472, 0.5, 0.1677], ["Si", 0.1223, 0.125, 0.1257], ["Ge", 0.3778, 0.375, 0.1257], ["Si", 0.1223, 0.625, 0.1257], ["Ge", 0.3778, 0.875, 0.1257], ["Si", 0.6223, 0.125, 0.1257], ["Ge", 0.8778, 0.375, 0.1257], ["Si", 0.6223, 0.625, 0.1257], ["Ge", 0.8778, 0.875, 0.1257], ["Si", 0.0041, 0.0001, 0.0828], ["Ge", 0.2487, 0.2466, 0.081], ["Si", 0.0042, 0.5011, 0.0829], ["Ge", 0.2512, 0.7448, 0.0844], ["Si", 0.4968, 0.0066, 0.0841], ["Ge", 0.7538, 0.244, 0.0847], ["Si", 0.5075, 0.4968, 0.0836], ["Ge", 0.7484, 0.75, 0.0826], ["Si", 0.1166, 0.3684, 0.0393], ["Ge", 0.3831, 0.1279, 0.0361], ["Si", 0.1296, 0.8742, 0.0434], ["Ge", 0.3853, 0.6219, 0.0416], ["Si", 0.6309, 0.3686, 0.0438], ["Ge", 0.8813, 0.1238, 0.0389], ["Si", 0.6149, 0.8792, 0.0444], ["Ge", 0.8881, 0.634, 0.0397], ["Si", 0.9791, 0.2647, 0.9945], ["Ge", 0.2703, 0.9698, 0.9975], ["Si", 0.0328, 0.7435, 0.9986], ["Ge", 0.2353, 0.5131, 0.0016], ["Si", 0.532, 0.2414, 0.9981], ["Ge", 0.7208, 0.0192, 0.0019], ["Si", 0.4851, 0.7717, 0.0023], ["Ge", 0.7789, 0.4775, 0.0044], ["O", 0.8227, 0.3117, 0.8733], ["O", 0.0478, 0.5393, 0.7472], ["O", 0.8177, 0.54, 0.536], ["O", 0.3121, 0.5813, 0.8722], ["O", 0.6955, 0.1332, 0.5852], ["O", 0.4804, 0.3295, 0.9649], ["O", 0.6764, 0.0513, 0.8315], ["O", 0.0134, 0.5575, 0.8963], ["O", 0.9415, 0.4216, 0.8156], ["O", 0.7952, 0.3975, 0.6001], ["O", 0.05, 0.0365, 0.8426], ["Y", 0.4036, 0.5132, 0.5421], ["Y", 0.4294, 0.4856, 0.7416], ["O", 0.6276, 0.6123, 0.6667], ["O", 0.4242, 0.1752, 0.6928], ["Y", 0.8857, 0.0655, 0.5928], ["O", 0.2659, 0.1072, 0.835], ["Y", 0.9907, 0.783, 0.6477], ["O", 0.5962, 0.0237, 0.649], ["Y", 0.9283, 0.2078, 0.4935], ["O", 0.6252, 0.1361, 0.9824], ["O", 0.9445, 0.8007, 0.8104], ["O", 0.8854, 0.356, 0.4365], ["O", 0.0183, 0.211, 0.9514], ["O", 0.2989, 0.869, 0.698], ["Y", 0.0471, 0.9585, 0.9156], ["O", 0.3859, 0.2681, 0.8827], ["Si", 0.5609, 0.2278, 0.6978], ["O", 0.6676, 0.1433, 0.7159], ["O", 0.8967, 0.8794, 0.4351], ["O", 0.6025, 0.2642, 0.6502], ["O", 0.9242, 0.6321, 0.6022], ["Y", 0.1698, 0.6484, 0.9156], ["Si", 0.6482, 0.5503, 0.808], ["O", 0.6487, 0.5903, 0.7612], ["O", 0.7474, 0.7313, 0.9169], ["O", 0.3619, 0.3794, 0.435], ["O", 0.1393, 0.4308, 0.6338], ["O", 0.4629, 0.0444, 0.8609], ["O", 0.468, 0.7109, 0.5257], ["Y", 0.7944, 0.7387, 0.7641], ["Si", 0.2089, 0.8849, 0.5859], ["O", 0.6906, 0.4074, 0.8139], ["O", 0.8183, 0.2136, 0.7995], ["O", 0.2466, 0.1829, 0.57], ["O", 0.7306, 0.5349, 0.9578], ["O", 0.0671, 0.9215, 0.6909], ["O", 0.8046, 0.9413, 0.7584], ["O", 0.4565, 0.2333, 0.5303], ["Y", 0.998, 0.4248, 0.5943], ["O", 0.6052, 0.4685, 0.5565], ["Y", 0.644, 0.6334, 0.5055], ["Si", 0.8504, 0.67, 0.5621], ["O", 0.9279, 0.7589, 0.5339], ["O", 0.4737, 0.0328, 0.7597], ["O", 0.3863, 0.8712, 0.4314], ["Si", 0.3577, 0.6074, 0.8265], ["O", 0.4455, 0.6804, 0.7191], ["O", 0.3979, 0.4867, 0.6734], ["Si", 0.5592, 0.7194, 0.6894], ["O", 0.2337, 0.4784, 0.5164], ["Y", 0.5344, 0.8, 0.5856], ["Y", 0.3147, 0.1553, 0.7592], ["Y", 0.3914, 0.0002, 0.6583], ["O", 0.6199, 0.9169, 0.8957], ["O", 0.0589, 0.4995, 0.4607], ["Y", 0.4225, 0.4314, 0.9126], ["Y", 0.6231, 0.1815, 0.782], ["Si", 0.1279, 0.1603, 0.8331], ["O", 0.5625, 0.5668, 0.9046], ["O", 0.3453, 0.9052, 0.6016], ["O", 0.7496, 0.6383, 0.8283], ["O", 0.7774, 0.9489, 0.9566], ["O", 0.9247, 0.045, 0.5306], ["Si", 0.1531, 0.1393, 0.6058], ["Y", 0.1404, 0.8492, 0.8139], ["Y", 0.032, 0.8855, 0.5006], ["Y", 0.8607, 0.0106, 0.8157], ["O", 0.1611, 0.768, 0.6096], ["O", 0.131, 0.7667, 0.7488], ["Si", 0.1714, 0.8899, 0.7217], ["O", 0.0046, 0.8005, 0.9548], ["O", 0.2089, 0.8882, 0.5371], ["Y", 0.1215, 0.4091, 0.7853], ["Si", 0.3951, 0.1684, 0.8493], ["O", 0.0268, 0.3617, 0.527], ["Si", 0.8248, 0.3406, 0.8253], ["O", 0.5313, 0.9505, 0.5412], ["O", 0.4431, 0.229, 0.807], ["O", 0.1981, 0.9914, 0.9515], ["O", 0.7647, 0.3, 0.5261], ["O", 0.2673, 0.493, 0.9495], ["O", 0.0237, 0.2078, 0.6039], ["Si", 0.5773, 0.9602, 0.8507], ["Y", 0.3105, 0.6754, 0.6532], ["O", 0.1027, 0.2677, 0.8638], ["Y", 0.3883, 0.8792, 0.5024], ["O", 0.7048, 0.7426, 0.4607], ["O", 0.2284, 0.1435, 0.6473], ["O", 0.1334, 0.6391, 0.9866], ["O", 0.3787, 0.853, 0.9828], ["Si", 0.0553, 0.6603, 0.7229], ["O", 0.2916, 0.517, 0.7944], ["O", 0.5116, 0.0285, 0.4645], ["O", 0.4307, 0.6174, 0.6003], ["O", 0.1059, 0.8016, 0.8778], ["O", 0.1911, 0.7944, 0.4665], ["O", 0.747, 0.1665, 0.4613], ["Y", 0.7475, 0.9705, 0.6962], ["Si", 0.3856, 0.2335, 0.5723], ["Y", 0.611, 0.1217, 0.5152], ["O", 0.5016, 0.5652, 0.8194], ["O", 0.6403, 0.8112, 0.7172], ["O", 0.7118, 0.7222, 0.567], ["O", 0.2077, 0.9735, 0.7609], ["O", 0.3248, 0.7456, 0.8117], ["O", 0.4914, 0.801, 0.6543], ["O", 0.8588, 0.9054, 0.8838], ["Si", 0.6467, 0.6328, 0.9356], ["O", 0.8551, 0.9331, 0.6402], ["Si", 0.5968, 0.1406, 0.62], ["O", 0.1231, 0.208, 0.7869], ["Y", 0.2693, 0.3387, 0.6667], ["O", 0.888, 0.376, 0.981], ["Y", 0.979, 0.3594, 0.9036], ["Si", 0.1262, 0.4103, 0.4946], ["Y", 0.554, 0.4765, 0.6283], ["Y", 0.9016, 0.6982, 0.8662], ["O", 0.5187, 0.5152, 0.4715], ["O", 0.4578, 0.1411, 0.6036], ["Y", 0.454, 0.8452, 0.7666], ["O", 0.1287, 0.6592, 0.6808], ["O", 0.0327, 0.0534, 0.4555], ["O", 0.5621, 0.8504, 0.8198], ["O", 0.2704, 0.3447, 0.7344], ["Si", 0.7468, 0.8813, 0.9148], ["O", 0.5703, 0.7137, 0.9679], ["O", 0.9213, 0.7143, 0.7119], ["O", 0.1132, 0.9965, 0.598], ["O", 0.391, 0.3648, 0.5941], ["O", 0.5525, 0.3323, 0.7315], ["Si", 0.7444, 0.4148, 0.555], ["O", 0.1585, 0.2852, 0.4684]]}, "definitions": "The barrier for holes is the channel's valence edge less the insulator's, and that for electrons is the insulator's conduction edge less the channel's. By our own rule, the glass's valence edge passes over one filled level for every 20 anions, which in oxides usually puts it 0.2 to 0.7 eV under the highest, and with nitrogen can put it further. Its conduction edge passes over up to as many empty levels that are spread over fewer than ten atoms.", "run_times": ["r²SCAN and HSE06 on the channel's crystal in our DFT code (8 atoms): 40 s on 16 vCPUs (AMD EPYC).", "melt, quench and vibrations of the glass with PET-MAD, 6 runs (108 atoms): 786 to 2,354 s each on 4 vCPUs (AMD EPYC, Intel Xeon).", "r²SCAN relaxation of the glass in our DFT code, 6 runs (108 atoms): 112 to 362 s each on 16 vCPUs (AMD EPYC, Intel Xeon).", "levels of the glass in our DFT code, once with HSE06 and twice with dielectric-dependent PBE0, 6 runs (108 atoms): 221 to 355 s each on 16 vCPUs (AMD EPYC, Intel Xeon).", "melt and quench of the insulator on the channel with PET-MAD, 10 runs (231 atoms): 892 to 1,309 s each on 16 vCPUs (AMD EPYC).", "r²SCAN relaxation of the stack in our DFT code, 10 runs (231 atoms): 173 to 556 s each on 16 vCPUs (AMD EPYC, Intel Xeon)."]}